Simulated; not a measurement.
{"material": "amorphous Al₀.₅Mg₀.₅O₀.₉₁N₀.₂₃ on 4H-SiC", "family": "amorphous insulators on GaN and silicon carbide", "design": {"channel": "4H-SiC", "host": "Al", "guest": "Mg", "share": 0.5, "nitrogen": 0.2}, "what": "one cell of amorphous Al₀.₅Mg₀.₅O₀.₉₁N₀.₂₃", "formula": "Al30Mg30N14O54", "method": "Quenched from the melt with the learned potential PET-MAD, which also gave the vibrations, and relaxed with its cell in r²SCAN (our DFT code). The gap with vibrations is from one snapshot, so its difference from the gap at rest is noisy. A gap is at Γ. It passes over one filled level for every 20 anions, and up to as many empty ones that are spread over fewer than ten atoms. The optical permittivity is from r²SCAN in VASP.", "check_against_measurements": {"summary": "Barriers for holes were compared with 18 photoemission values from three groups, mostly of simple oxides on GaN. A change of insulator within one group's values was 0.63 eV off, against 1.03 eV for predicting no change, but among the metal oxides alone it was hardly better than predicting no change. Barriers for electrons failed the same check (1.6 eV off, no better than no change), and oxynitrides, the interface's own dipole and the other properties are unchecked.", "properties": {"barrier for holes": {"bar": "missed, with an error in a change of 0.63 eV, where 0.5 was allowed and predicting no change gives 1.03", "least_change_taken_as_resolved": "0.65 eV"}}, "failed": {"barrier for electrons": "an error in a change of 1.63 eV, against a bar of 0.50 and 1.60 for predicting no change"}}, "known_limit": "Against 12 measured cases on GaN and SiC, ten of this method's conduction edges were within about 0.8 eV, as often high as low. MgO's was about 3 eV too low, and that of an oxide of Al and Ti 1.5 eV too high. So a change in the barrier for electrons between insulators was no better than predicting none.", "caveats": ["By our own rule, a cell is partly crystallised if its cations' strongest Bragg peak is over half a perfect crystal's. Glassy ones have 0.15 to 0.4 of it, and some lie between.", "The hybrid's gaps of these glasses can miss those of real films by about 2 eV either way. Silica's is 9.9 eV against a measured 8.9 (Afanas'ev and Stesmans, 2000), and MgO's barriers on GaN are 2.3 eV for holes and 0.1 for electrons, against a measured 1.2 and 2.8 (Supardan and colleagues, 2019)."], "quench_ps": 14.1, "partly_crystallised": false, "density_g_cm3": 2.979, "optical_permittivity_zz": 3.152, "gap_ev": {"r2scan": 3.127, "hse06": 3.935, "dielectric_dependent_pbe0": 5.232, "dielectric_dependent_pbe0_with_vibrations": 4.923}, "cations": {"Al": {"anions_around": 4.167, "median_bond_angstrom": 1.817}, "Mg": {"anions_around": 4.667, "median_bond_angstrom": 2.064}}, "largest_force_left_ev_angstrom": 0.025, "structure_from_learned_potential": {"lattice_angstrom": [[11.344, 0.0, 0.0], [0.0, 11.344, 0.0], [0.0, 0.0, 11.344]], "sites_fractional": [["Al", 0.6504, 0.1679, 0.2356], ["Mg", 0.3048, 0.477, 0.6912], ["Mg", 0.3337, 0.2386, 0.7874], ["O", 0.4198, 0.4441, 0.1636], ["O", 0.8208, 0.356, 0.0332], ["O", 0.7111, 0.413, 0.8008], ["Al", 0.8245, 0.4419, 0.9082], ["O", 0.8268, 0.5208, 0.6181], ["N", 0.364, 0.9204, 0.2623], ["O", 0.0992, 0.0474, 0.5922], ["Mg", 0.9232, 0.2788, 0.1428], ["Mg", 0.5763, 0.9704, 0.0378], ["O", 0.5062, 0.2863, 0.741], ["N", 0.4013, 0.9185, 0.9934], ["Al", 0.7346, 0.8279, 0.1912], ["Mg", 0.7547, 0.7136, 0.4425], ["Al", 0.0592, 0.7431, 0.514], ["O", 0.578, 0.3032, 0.2415], ["Mg", 0.726, 0.2149, 0.9831], ["O", 0.4435, 0.8136, 0.5355], ["Mg", 0.0723, 0.2646, 0.3999], ["Mg", 0.6936, 0.9821, 0.4429], ["O", 0.6861, 0.8321, 0.3342], ["Al", 0.1848, 0.3107, 0.9811], ["O", 0.0583, 0.5784, 0.4892], ["O", 0.5731, 0.3393, 0.9901], ["O", 0.1576, 0.549, 0.7693], ["O", 0.5431, 0.8953, 0.7614], ["Mg", 0.6967, 0.4825, 0.481], ["O", 0.7852, 0.7745, 0.7706], ["O", 0.9754, 0.4158, 0.2642], ["Al", 0.5666, 0.1461, 0.7494], ["O", 0.5799, 0.8142, 0.1333], ["Mg", 0.1415, 0.4146, 0.2033], ["O", 0.9566, 0.8442, 0.9935], ["Al", 0.8552, 0.1053, 0.8086], ["O", 0.7156, 0.9108, 0.9592], ["N", 0.5737, 0.0934, 0.3591], ["O", 0.3055, 0.9583, 0.7051], ["O", 0.3285, 0.5931, 0.5504], ["O", 0.5548, 0.7236, 0.9267], ["Al", 0.1855, 0.7014, 0.7997], ["Mg", 0.5126, 0.8228, 0.3002], ["O", 0.9619, 0.4298, 0.8281], ["Mg", 0.9078, 0.0457, 0.2981], ["Mg", 0.4554, 0.2026, 0.0318], ["Al", 0.1436, 0.9495, 0.7098], ["Al", 0.5563, 0.3924, 0.838], ["N", 0.8934, 0.1093, 0.9692], ["Al", 0.1257, 0.8628, 0.0178], ["Al", 0.3246, 0.9876, 0.1204], ["Mg", 0.1526, 0.6349, 0.0991], ["O", 0.1696, 0.7284, 0.9503], ["O", 0.1411, 0.2203, 0.8638], ["Mg", 0.2174, 0.5163, 0.4276], ["Mg", 0.9655, 0.8314, 0.8109], ["O", 0.4501, 0.0973, 0.8458], ["O", 0.778, 0.5919, 0.9256], ["Al", 0.3013, 0.2621, 0.498], ["O", 0.8177, 0.556, 0.3706], ["O", 0.9112, 0.7742, 0.5035], ["Al", 0.9445, 0.0758, 0.6019], ["Al", 0.8976, 0.6866, 0.9877], ["O", 0.803, 0.7114, 0.1196], ["O", 0.3417, 0.7324, 0.776], ["O", 0.9178, 0.2105, 0.6958], ["Al", 0.4494, 0.6518, 0.4686], ["Al", 0.9481, 0.4831, 0.4131], ["O", 0.6915, 0.3072, 0.5158], ["Al", 0.2621, 0.7956, 0.2931], ["Al", 0.4519, 0.7743, 0.0405], ["N", 0.914, 0.9798, 0.7279], ["O", 0.336, 0.2951, 0.9572], ["O", 0.1677, 0.7985, 0.1641], ["Mg", 0.0801, 0.2877, 0.7204], ["Mg", 0.0714, 0.0925, 0.9471], ["O", 0.6146, 0.1233, 0.0883], ["Mg", 0.84, 0.5345, 0.19], ["O", 0.825, 0.9524, 0.1739], ["Al", 0.4684, 0.6483, 0.8095], ["Al", 0.4026, 0.9479, 0.8306], ["N", 0.3954, 0.6883, 0.3237], ["Mg", 0.4082, 0.0073, 0.5723], ["Mg", 0.3979, 0.3148, 0.2868], ["Mg", 0.7406, 0.6033, 0.7448], ["O", 0.1042, 0.2508, 0.1097], ["Al", 0.5743, 0.4089, 0.1332], ["O", 0.9797, 0.6596, 0.8438], ["Al", 0.0632, 0.5276, 0.9105], ["Al", 0.852, 0.9645, 0.0206], ["O", 0.5979, 0.6194, 0.475], ["Al", 0.3633, 0.5813, 0.2127], ["N", 0.2251, 0.341, 0.3633], ["Al", 0.5662, 0.8035, 0.629], ["O", 0.1741, 0.8182, 0.4273], ["O", 0.6843, 0.854, 0.5551], ["O", 0.5546, 0.0992, 0.6016], ["O", 0.6647, 0.5247, 0.1551], ["Al", 0.4078, 0.0669, 0.3237], ["Mg", 0.3535, 0.4738, 0.9863], ["O", 0.5834, 0.673, 0.7088], ["Al", 0.5641, 0.2114, 0.4871], ["O", 0.9434, 0.3425, 0.4855], ["O", 0.1681, 0.0156, 0.0835], ["O", 0.376, 0.647, 0.0716], ["O", 0.8085, 0.1936, 0.2524], ["N", 0.319, 0.0996, 0.4549], ["Mg", 0.1686, 0.0074, 0.4377], ["O", 0.1231, 0.9439, 0.8677], ["O", 0.7044, 0.149, 0.8172], ["N", 0.3469, 0.1458, 0.1825], ["Al", 0.6604, 0.8241, 0.844], ["O", 0.9821, 0.5789, 0.0574], ["O", 0.4485, 0.3088, 0.4586], ["Al", 0.1799, 0.1429, 0.1935], ["Mg", 0.6611, 0.644, 0.0426], ["Mg", 0.8074, 0.3474, 0.6576], ["O", 0.0795, 0.1055, 0.3101], ["N", 0.1191, 0.7858, 0.6693], ["Mg", 0.9905, 0.5593, 0.6845], ["Mg", 0.2921, 0.7694, 0.6064], ["N", 0.2431, 0.3132, 0.6417], ["Mg", 0.8188, 0.233, 0.4266], ["Mg", 0.8329, 0.8654, 0.6245], ["N", 0.437, 0.4992, 0.8309], ["O", 0.211, 0.5664, 0.2506], ["N", 0.1743, 0.4656, 0.0134], ["N", 0.8568, 0.0628, 0.4689]]}, "structure_after_r2scan": {"lattice_angstrom": [[11.15, -0.0, -0.081], [-0.0, 11.562, -0.329], [-0.081, -0.329, 11.246]], "sites_fractional": [["Al", 0.6546, 0.1786, 0.2413], ["Mg", 0.3092, 0.4766, 0.6756], ["Mg", 0.3325, 0.2409, 0.7831], ["O", 0.4279, 0.4465, 0.1655], ["O", 0.8323, 0.3457, 0.025], ["O", 0.7172, 0.413, 0.7905], ["Al", 0.8317, 0.4337, 0.9052], ["O", 0.8579, 0.5316, 0.6153], ["N", 0.3615, 0.9298, 0.2647], ["O", 0.1004, 0.0401, 0.5937], ["Mg", 0.9254, 0.2382, 0.1171], ["Mg", 0.5786, 0.9733, 0.0498], ["O", 0.5101, 0.2745, 0.7392], ["N", 0.4018, 0.9229, 0.9967], ["Al", 0.7314, 0.8304, 0.1984], ["Mg", 0.7361, 0.7005, 0.443], ["Al", 0.0552, 0.7455, 0.5027], ["O", 0.5983, 0.3248, 0.2568], ["Mg", 0.7197, 0.2143, 0.9824], ["O", 0.4392, 0.8086, 0.5354], ["Mg", 0.0524, 0.3002, 0.3854], ["Mg", 0.6927, 0.9794, 0.4504], ["O", 0.6799, 0.8281, 0.3408], ["Al", 0.1845, 0.3111, 0.9806], ["O", 0.0567, 0.5845, 0.4868], ["O", 0.5789, 0.338, 0.9856], ["O", 0.1666, 0.5557, 0.7545], ["O", 0.5425, 0.8942, 0.7686], ["Mg", 0.6449, 0.4477, 0.4189], ["O", 0.7949, 0.7691, 0.7766], ["O", 0.9773, 0.4272, 0.2952], ["Al", 0.567, 0.1358, 0.7517], ["O", 0.5766, 0.821, 0.1356], ["Mg", 0.0868, 0.4507, 0.1643], ["O", 0.9582, 0.8382, 0.004], ["Al", 0.8611, 0.0989, 0.8143], ["O", 0.7153, 0.9136, 0.9607], ["N", 0.5799, 0.102, 0.3591], ["O", 0.2975, 0.9461, 0.7047], ["O", 0.3181, 0.5903, 0.535], ["O", 0.5577, 0.7223, 0.9261], ["Al", 0.1945, 0.7059, 0.7999], ["Mg", 0.5067, 0.827, 0.3002], ["O", 0.9665, 0.4157, 0.8185], ["Mg", 0.9121, 0.0507, 0.2985], ["Mg", 0.4515, 0.1978, 0.023], ["Al", 0.1242, 0.9429, 0.7109], ["Al", 0.5626, 0.389, 0.8301], ["N", 0.8998, 0.102, 0.9799], ["Al", 0.127, 0.8624, 0.0249], ["Al", 0.3165, 0.9984, 0.1255], ["Mg", 0.1614, 0.6404, 0.0893], ["O", 0.1873, 0.736, 0.9515], ["O", 0.1406, 0.2111, 0.8644], ["Mg", 0.2036, 0.5123, 0.4051], ["Mg", 0.9648, 0.8237, 0.8234], ["O", 0.4439, 0.0976, 0.8452], ["O", 0.7889, 0.5827, 0.9298], ["Al", 0.2999, 0.2636, 0.498], ["O", 0.7933, 0.5429, 0.3787], ["O", 0.9033, 0.767, 0.4932], ["Al", 0.9437, 0.0691, 0.6031], ["Al", 0.9073, 0.6767, 0.0071], ["O", 0.7997, 0.7167, 0.1231], ["O", 0.3486, 0.727, 0.7667], ["O", 0.9133, 0.2003, 0.7008], ["Al", 0.4371, 0.6542, 0.46], ["Al", 0.9208, 0.4927, 0.4539], ["O", 0.6894, 0.305, 0.5169], ["Al", 0.2605, 0.8062, 0.2944], ["Al", 0.4487, 0.7778, 0.0379], ["N", 0.9255, 0.973, 0.7295], ["O", 0.3383, 0.2998, 0.9564], ["O", 0.1627, 0.7969, 0.1693], ["Mg", 0.076, 0.2807, 0.7206], ["Mg", 0.0835, 0.0835, 0.9522], ["O", 0.6116, 0.1335, 0.0917], ["Mg", 0.8436, 0.5334, 0.209], ["O", 0.8171, 0.9552, 0.1803], ["Al", 0.4753, 0.6438, 0.8027], ["Al", 0.3986, 0.9481, 0.8339], ["N", 0.3876, 0.6978, 0.3167], ["Mg", 0.3977, 0.0041, 0.5744], ["Mg", 0.4081, 0.3234, 0.2893], ["Mg", 0.7535, 0.5989, 0.7428], ["O", 0.1105, 0.2664, 0.115], ["Al", 0.5811, 0.4102, 0.1321], ["O", 0.9913, 0.6494, 0.8618], ["Al", 0.076, 0.5159, 0.8771], ["Al", 0.8536, 0.96, 0.028], ["O", 0.5804, 0.6017, 0.4633], ["Al", 0.3639, 0.5831, 0.2063], ["N", 0.2285, 0.3273, 0.3565], ["Al", 0.5616, 0.8041, 0.6333], ["O", 0.1727, 0.8245, 0.4314], ["O", 0.6814, 0.8523, 0.562], ["O", 0.5547, 0.0885, 0.6001], ["O", 0.6711, 0.5262, 0.1523], ["Al", 0.4133, 0.0742, 0.3261], ["Mg", 0.3559, 0.4747, 0.9758], ["O", 0.5925, 0.6767, 0.7068], ["Al", 0.5623, 0.2078, 0.4978], ["O", 0.9357, 0.3434, 0.5034], ["O", 0.1645, 0.0067, 0.083], ["O", 0.3819, 0.6447, 0.0663], ["O", 0.8158, 0.1958, 0.2545], ["N", 0.3233, 0.1054, 0.4588], ["Mg", 0.164, 0.0259, 0.4341], ["O", 0.1197, 0.9321, 0.8688], ["O", 0.706, 0.1363, 0.8225], ["N", 0.3536, 0.1552, 0.1872], ["Al", 0.6623, 0.8186, 0.846], ["O", 0.9839, 0.5823, 0.1001], ["O", 0.4525, 0.3128, 0.4637], ["Al", 0.1991, 0.2048, 0.2363], ["Mg", 0.6636, 0.6397, 0.041], ["Mg", 0.823, 0.3576, 0.6491], ["O", 0.078, 0.1299, 0.3121], ["N", 0.107, 0.7745, 0.6697], ["Mg", 0.0135, 0.5968, 0.6684], ["Mg", 0.2838, 0.773, 0.6029], ["N", 0.2398, 0.3133, 0.6433], ["Mg", 0.8194, 0.2242, 0.4364], ["Mg", 0.8362, 0.8541, 0.6278], ["N", 0.4448, 0.4968, 0.8213], ["O", 0.2117, 0.555, 0.2351], ["N", 0.1707, 0.468, 0.9938], ["N", 0.8569, 0.0581, 0.4677]]}, "run_times": ["r²SCAN and HSE06 on the channel's crystal in our DFT code (8 atoms): 8 s on 16 vCPUs (Intel Xeon).", "melt, quench and vibrations of the glass with PET-MAD, 6 runs (128 atoms): 2,380 to 2,779 s each on 4 vCPUs (AMD EPYC).", "r²SCAN relaxation of the glass in our DFT code, 6 runs (128 atoms): 133 to 356 s each on 16 vCPUs (AMD EPYC).", "levels of the glass in our DFT code, once with HSE06 and twice with dielectric-dependent PBE0, 6 runs (128 atoms): 205 to 365 s each on 16 vCPUs (AMD EPYC, Intel Xeon).", "melt and quench of the insulator on the channel with PET-MAD, 10 runs (303 atoms): 618 to 1,662 s each on 16 vCPUs (AMD EPYC, Intel Xeon).", "r²SCAN relaxation of the stack in our DFT code, 10 runs (399 atoms): 177 to 611 s each on 16 vCPUs (Intel Xeon)."]}